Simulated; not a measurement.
{"formula": "Cs4Re6Se13", "space_group": "C2/c", "property": "spin–orbit splittings at the band edges", "method": {"name": "r²SCAN with spin–orbit coupling", "program": "dft", "known_error": "In our tests on 11 semiconductors with no atom heavier than tellurium, r²SCAN's split-off energies were typically 5% under the measured ones (in Carrier and Wei, arXiv:cond-mat/0403409), while its gaps are usually too narrow, and its spin splittings have had only one test against measurement (Sakano et al., arXiv:1205.3005)."}, "notes": ["The bands, and so the gap, were made self-consistent with spin–orbit coupling, with no atom moved.", "The crystal has an inversion, which with time reversal keeps every level twofold, so no band's spins are split.", "Coordinates of k are in the reciprocal axes of the conventional cell.", "The remaining notes are on the crystal's structure and ground state.", "The gap in r²SCAN+rVV10 is typically 20 to 30% too narrow, by our tests."], "values": {"r²SCAN_gap_without_the_coupling_eV": 1.28, "r²SCAN_gap_with_the_coupling_eV": 1.25, "valence_top_at": "zone-boundary point k = (0, 1, 0)", "conduction_bottom_at": "zone-boundary point k = (0, 1, 0)", "valence_spin_splitting_meV": 0, "valence_spin_splitting_coefficient_α_eV_Å": 0, "conduction_spin_splitting_meV": 0, "conduction_spin_splitting_coefficient_α_eV_Å": 0}, "structure": {"cell": {"a": 10.295, "b": 17.848, "c": 14.195, "beta": 100.88}, "sites": [["Cs", "8f", 0.2003, 0.0185, 0.272], ["Cs", "8f", 0.2194, 0.3814, 0.4208], ["Re", "8f", 0.1341, 0.2163, 0.0751], ["Re", "8f", 0.1451, 0.2061, 0.8929], ["Re", "8f", 0.1532, 0.3389, 0.9772], ["Se", "4e", 0, 0.8617, 0.25], ["Se", "8f", 0.0079, 0.4607, 0.9308], ["Se", "8f", 0.0486, 0.1802, 0.3337], ["Se", "8f", 0.0544, 0.2612, 0.5549], ["Se", "8f", 0.13, 0.0886, 0.9931], ["Se", "8f", 0.144, 0.3436, 0.1539], ["Se", "8f", 0.1665, 0.3237, 0.8019]], "relaxed_in": "r²SCAN+rVV10", "starting_structure": "a calculated one from the Materials Project"}, "ground_state": {"method": "r²SCAN+rVV10", "program": "dft", "energy_above_hull_meV_per_atom": 0, "magnetic_order": "none"}, "notes_on_the_results": {"notes": ["Without the coupling, the conduction edge at the zone-boundary point k = (0, 1, 0) has three levels within 289 meV. With it, the second pair of levels there lies 215 meV higher than the first, and the third 267 meV higher. The closest fit to one threefold level has a split-off energy of under 1 meV. That doesn't count as a value, since the fit misses one of the levels by 14 meV.", "Without the coupling, the valence edge isn't a threefold level that lies clear of the other bands, so it gets no split-off energy."]}, "run_times": {"this_property": ["r²SCAN single point, 2 runs (46 atoms): 13 s (12 k-points) and 84 s (30 k-points) on 16 vCPUs (Intel Xeon).", "r²SCAN single point with band energies, 3 runs (46 atoms, 12 k-points): from 38 s (bands at 15 k-points) to 2.0 min (bands at 51 k-points) on 16 vCPUs (Intel Xeon), summing to 3.5 min.", "r²SCAN+SOC single point with band energies (46 atoms, 12 k-points, with a search for the band edges over many further k-points): 3.1 min on 16 vCPUs (Intel Xeon).", "Together these used 2.2 vCPU-hours."]}}